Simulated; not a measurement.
{"formula": "Cs2Co(CO3)2", "space_group": "C2/m", "property": "band gap", "method": {"name": "HSE06, without phonons or spin–orbit coupling", "program": "dft", "known_error": "In our tests on 44 magnetic insulators of 3d metals, HSE06 missed the measured gap, mostly an edge of absorption, by 0.7 eV on average, and was usually too wide."}, "notes": ["Whether the gap is direct is judged in the zone of the magnetic cell, which is twice as large as the crystal's primitive cell and folds its bands.", "Excitations within a partly filled d shell can absorb light far below this gap.", "The remaining notes are on the crystal's structure and ground state.", "r²SCAN+U+rVV10 can choose the wrong magnetic order, or give one to a crystal that really has none."], "structure": {"cell": {"a": 9.379, "b": 5.212, "c": 7.267, "beta": 113.47}, "sites": [["Cs", "4i", 0.2062, 0, 0.6415], ["Co", "2a", 0, 0, 0], ["C", "4i", 0.4049, 0, 0.1711], ["O", "4i", 0.2643, 0, 0.1561], ["O", "8j", 0.0199, 0.2859, 0.812]], "relaxed_in": "r²SCAN+U+rVV10 (U = 2.3 eV on Co)", "starting_structure": "a calculated one from the Alexandria database"}, "values": {"band_gap_eV": 4.56, "gap_type": "indirect, but nearly direct", "least_direct_gap_eV": 4.57, "sizes_of_the_largest_moments_within_atomic_spheres_μB": {"Co": 2.65}}, "ground_state": {"method": "r²SCAN+U+rVV10", "program": "dft", "energy_above_hull_meV_per_atom": 70, "band_gap_eV": 3.2, "magnetic_order": "antiferromagnetic"}, "run_times": {"this_property": ["HSE06 single point with band energies (22 atoms, 18 k-points, bands at 6 k-points, spin-polarised): 60 s on 16 vCPUs (Intel Xeon)."]}}